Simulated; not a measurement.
{"formula": "Li6V2O7", "space_group": "P-1", "property": "magnetic ordering temperature, exchange couplings and magnons", "method": {"name": "r²SCAN+U (U = 1 eV on V) fit to collinear orders' energies, with a classical Monte Carlo", "program": "The DFT code and UppASD 6.0.2", "known_error": "On oxides and fluorides with a U it was mostly too low, and came within a quarter of the measured ordering temperature for 7 of 9 in our first test but only 1 of 11 in a second, where it gave 0.1 to 2 times the measured one, and it was far too high for a ferromagnetic iodide."}, "notes": ["The couplings are from the energies of collinear orders, with the relaxed crystal held. 18 runs were made, in cells of up to 30 atoms. The k-meshes have 32 to 75 points.", "The Curie–Weiss temperature is much rougher than an ordering temperature, and can have the wrong sign where couplings compete.", "A coupling's neighbours are the number of such pairs that an atom of its first site has, on average.", "With the same couplings, quantum spins S would have mean-field and Curie–Weiss temperatures (S + 1)/S times as large as these classical ones.", "With a U the couplings and magnons may still be too strong. Classical spins order too low, which can hide that in the temperature.", "The remaining notes are on the crystal's structure and ground state.", "r²SCAN+U can choose the wrong magnetic order, or give one to a crystal that really has none.", "A U can give moments to a compound with one d electron that really has none, as it does the metal SrVO₃, and VO₂, whose ions really pair."], "caution": "Some of these results are doubtful; see the notes after them.", "values": {"neel_temperature_K": 21, "mean_field_temperature_K": 112, "curie_weiss_temperature_K": -49, "model_keeps_the_order": true, "magnon_bandwidth_meV": 55, "fastest_magnon_speed_km_per_s": 16, "mean_spins_with_what_they_induce_μB": {"V": 1.0}, "chief_couplings": [{"pair": "V–V", "distance_Å": 2.98, "neighbours": 1, "spins": "parallel", "J_meV": 3.2}, {"pair": "V–V", "distance_Å": 3.02, "neighbours": 1, "spins": "parallel", "J_meV": 4.1}, {"pair": "V–V", "distance_Å": 3.91, "neighbours": 1, "spins": "opposed", "J_meV": -21.9}, {"pair": "V–V", "distance_Å": 4.97, "neighbours": 1, "spins": "opposed", "J_meV": 0.32}, {"pair": "V–V", "distance_Å": 5.02, "neighbours": 2, "spins": "parallel", "J_meV": 0.43}, {"pair": "V–V", "distance_Å": 5.02, "neighbours": 2, "spins": "opposed", "J_meV": 0.35}]}, "structure": {"cell": {"a": 5.023, "b": 5.015, "c": 5.713, "alpha": 87.48, "beta": 71.16, "gamma": 78.93}, "sites": [["Li", "2i", 0.2503, 0.5761, 0.4334], ["Li", "2i", 0.2691, 0.1268, 0.159], ["Li", "2i", 0.2993, 0.1468, 0.6978], ["V", "2i", 0.2523, 0.6443, 0.9263], ["O", "1a", 0, 0, 0], ["O", "2i", 0.0008, 0.4952, 0.2292], ["O", "2i", 0.4699, 0.7575, 0.6444], ["O", "2i", 0.4775, 0.7241, 0.1254]], "relaxed_in": "r²SCAN+U (U = 1 eV on V)", "starting_structure": "a calculated one from the Open Quantum Materials Database"}, "ground_state": {"method": "r²SCAN+U", "program": "dft", "energy_above_hull_meV_per_atom": 22, "magnetic_order": "antiferromagnetic"}, "notes_on_the_results": {"notes": ["They are fitted to E = −Σ J e·e over pairs of unit vectors, so a positive J favours parallel spins. There are 7 couplings, out to 5.0 Å, which take in those of longer bonds. Of the couplings, 1 is too small to tell from none, and taken as none. The fit misses the energies by 0.12 meV per spin, where those energies span 29 meV per spin.", "All of one atom's couplings add up to: V +29.0 meV. In such a sum each counts as positive where it favours this order. In the model, parallel spins lie 21 meV per spin above this order, with the structure held.", "In the model this order is stable against every small turn, so no spiral, canting or other order lies lower.", "In one direction its order has next to no stiffness, since its layers or chains are hardly coupled or since couplings cancel, and a lone layer or chain of such spins never quite orders. So the Monte Carlo's figure is only an estimate: the temperature at which the order spreads across the finite sample that was simulated, or across one of its layers. Whether and where the real crystal orders would depend on its anisotropy and on quantum fluctuations, which are left out.", "The magnons are from linear spin-wave theory without anisotropy. The long waves' speed in the slowest direction couldn't be settled."]}, "run_times": {"this_property": ["r²SCAN+U single point, 16 runs (30 atoms, spin-polarised): from 10 s (40 k-points) to 21 s (45 k-points) on 16 vCPUs (Intel Xeon), summing to 3.9 min.", "r²SCAN+U single point, 2 runs (15 atoms, 75 k-points, spin-polarised): 18 to 25 s each on 4 vCPUs (Intel Xeon).", "UppASD, classical Heisenberg Monte Carlo temperature scan with the model's ground state and spin waves (4 spins and 16 couplings per cell, supercells of some thousands of spins): 21 s on 16 vCPUs (Intel Xeon).", "Together these used 70 vCPU-minutes."]}}